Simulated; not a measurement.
{"formula": "Ca2Cu", "space_group": "Pnma", "property": "relaxed structure and formation energy", "method": {"name": "r²SCAN+rVV10", "program": "dft", "known_error": "On layered crystals in our tests, it missed measured formation enthalpies by 0.08 eV per atom and volumes by 1.9% on average. Its competing phases and elements may have used one too. Put on one zero, their energies agreed within 0.13 meV per atom in nine of ten, but about one magnetic run in fifty ended in another state."}, "notes": ["A learned potential took the relaxation's first steps, and DFT finished it. No distortion of lower symmetry was looked for, except any that an order of spins or orbitals brings, so the crystal may be unstable against one.", "The hull is built from a list of measured and predicted phases of these elements, in the same method. Most of those were relaxed by a learned potential and then loosely by DFT, which in a few left the potential's cell as it was.", "In our tests the cohesive energies of 22 transition metals missed by 0.4 eV per atom on average, and a compound carries its elements' errors in proportion.", "The states at the Fermi level are averaged over about 0.1 eV.", "A label such as Ca1 counts that element's sites, in the structure's order.", "The formation energy is relative to fcc Ca and fcc Cu."], "caution": "Some of these results are doubtful; see the notes after them.", "values": {"formation_energy_eV_per_atom": -0.065, "energy_above_hull_meV_per_atom": 0, "cohesive_energy_eV_per_atom": 2.92, "band_gap_eV": 0.0, "states_at_fermi_level_per_eV_per_atom": 0.7, "unenhanced_sommerfeld_coefficient_mJ_per_K2_per_mol_of_atoms": 1.66, "density_g_per_cm3": 2.64, "volume_Å3_per_atom": 30.1, "magnetic_order": "none", "dimensions_of_bonding": 2, "is_polar": false, "nearest_neighbours_Å": {"Cu–Cu": 2.46, "Ca–Cu": 2.97}, "neighbours": {"Ca1": "3 Cu (1 at 2.97 and 2 at 2.99 Å) and 7 Ca at 3.80 to 3.95 Å", "Ca2": "4 Cu (2 at 3.02, 1 at 3.05 and 1 at 3.39 Å) and 6 Ca (2 at 3.72, 2 at 3.80 and 2 at 3.83 Å)", "Cu": "2 Cu at 2.46 Å (114° apart) and 7 Ca at 2.97 to 3.39 Å"}, "lowest_mixture_of_other_formulas": [{"formula": "Ca3Cu2", "space_group": "Cmc2_1", "share_of_atoms": 0.833, "formation_energy_eV_per_atom": -0.071, "structure_is_by_analogy": true}, {"formula": "Ca", "share_of_atoms": 0.167}], "energy_above_that_mixture_meV_per_atom": -5}, "structure": {"cell": {"a": 6.053, "b": 4.128, "c": 14.454}, "sites": [["Ca", "4c", 0.1326, 0.25, 0.1646], ["Ca", "4c", 0.3649, 0.25, 0.909], ["Cu", "4c", 0.3952, 0.25, 0.5152]], "relaxed_in": "r²SCAN+rVV10", "before_relaxation": {"source": "a calculated one from the Materials Project", "space_group": "Pnma", "cell": {"a": 6.065, "b": 4.124, "c": 14.655}, "sites": [["Ca", "4c", 0.1303, 0.25, 0.1654], ["Ca", "4c", 0.3666, 0.25, 0.9086], ["Cu", "4c", 0.3977, 0.25, 0.5146]]}}, "notes_on_the_results": {"notes": ["The strongest bonds, judged by their lengths, form layers, and the shortest contact between those is Ca–Ca at 3.91 Å.", "Learned potentials relaxed some other structures of this formula and put them higher, and DFT didn't calculate them. The nearest are in space groups I4/mcm and Fddd, and are estimated to lie about 60 and 75 meV per atom higher.", "The relaxed crystal is itself among the listed phases, one from the Materials Project, and the Materials Project or the COD lists a sample in its space group.", "No lower state came from starting with parallel or opposed spins.", "The Ca–Ca contact of 3.91 Å isn't counted as a bond, but is at most 5% longer than the bonds in Ca metal, so the crystal's bonding may well be three-dimensional after all."]}, "run_times": {"relaxation_and_ground_state": ["r²SCAN+rVV10 single point, 2 runs (12 atoms): 13 s (84 k-points, light settings) and 40 s (24 k-points, spin-polarised) on 4 vCPUs.", "r²SCAN+rVV10 single point, 9 runs (12 atoms): from 9 s (252 k-points) to 43 s (84 k-points, spin-polarised, light settings) on 16 vCPUs, summing to 2.8 min.", "r²SCAN+rVV10 relaxation (12 atoms, 112 k-points, 6 steps): 16 s on 16 vCPUs (AMD EPYC).", "r²SCAN+rVV10 single point with band energies (12 atoms, 120 k-points, bands at 138 k-points): 19 s on 16 vCPUs (AMD EPYC).", "Together these used 57 vCPU-minutes."]}}